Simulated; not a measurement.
{"formula": "Cu", "space_group": "Fm-3m", "property": "dilute substitutional solute", "of": {"solute": "Y"}, "method": {"name": "r²SCAN supercell, relaxed in a fixed cell and corrected for its strain", "program": "dft", "known_error": "In pure non-magnetic metals, plain r²SCAN missed 22 measured heats of solution by 0.13 eV on average and up to 0.5, 32 changes of volume by 0.6 Å³ and up to 3.8, with transition metals' the worst, and 18 bindings with a vacancy by 0.07 eV and up to 0.2, and all three heats at saturation were 0.3 to 0.7 eV too high."}, "notes": ["One atom of Y took the place of one of Cu in a supercell of 64 atoms that repeats every 10.1 Å, and the atoms were relaxed in the fixed cell.", "No site between the atoms was calculated. Each relaxation kept its starting symmetry, so a lower form with less would have been missed. Zero-point motion and the entropy of vibrations are left out."], "caution": "Some of these results are doubtful; see the notes after them.", "values": {"replaces": "Cu", "heat_of_solution_from_its_element_eV": 1.05, "heat_of_solution_at_saturation_eV": 2.21, "change_of_volume_Å3_per_solute_atom": 16.4, "strongest_binding_with_a_neighbouring_vacancy_eV": 0.97}, "structure": {"cell": {"a": 3.577}, "sites": [["Cu", "4a", 0, 0, 0]], "relaxed_in": "r²SCAN", "starting_structure": "a measured one from the Crystallography Open Database"}, "ground_state": {"method": "r²SCAN", "program": "dft", "energy_above_hull_meV_per_atom": 0, "magnetic_order": "none"}, "notes_on_the_results": {"notes": ["Its heat of solution is 1.05 eV, counted from hcp Y (space group P6_3/mmc, ferromagnetic in r²SCAN, unlike the real metal; the moments lower it by about 40 meV per atom). At saturation the heat is 2.21 eV, with a chemical potential, counted from the element at 0 K, of −1.16 eV for Y, in equilibrium with solid YCu₅ from the Materials Project. The higher that is, the less dissolves.", "Relaxing moves the nearest atoms: 12 Cu by 0.13 Å outwards on average. By the cell's stress and the host's bulk modulus, each atom of Y would swell the crystal by 16.4 Å³, or 144% of a mean atom's volume. For the fixed cell's strain, 0.12 eV has been taken off its energy there. For so large a misfit, larger cells changed the heats by up to 0.2 eV in our tests. No moment was put on the solute.", "Its binding energy with a vacancy of Cu at 2.53 Å is 0.97 eV, so they attract. There the Y moves 1.27 Å towards the empty site, which is 50% of the way. That is counted from the solute and the vacancy in cells of their own, with every cell corrected for its strain.", "The remaining notes are on the crystal's structure and ground state.", "Only estimates put some other structures of this formula higher, so one may still be lower. They rest partly on a stored DFT result in the DFT code's r²SCAN+rVV10, shifted by a fit to the scale of the DFT code's r²SCAN, and partly on structures that a learned potential relaxed, and DFT didn't."]}, "run_times": {"this_property": ["Choice of a supercell: 6 s on 16 vCPUs (AMD EPYC).", "r²SCAN single point, 3 runs (1 atom, 24×24×24 k-mesh): 4 to 5 s each on 4 vCPUs (AMD EPYC), summing to 14 s.", "r²SCAN single point, 6 runs: from 33 s (64 atoms, 3×3×3 k-mesh, spin-polarised) to 5.4 min (63 atoms, 6×6×6 k-mesh) on 16 vCPUs (AMD EPYC), summing to 9.9 min.", "r²SCAN relaxation in a fixed cell, 6 runs (3×3×3 k-mesh): from 21 s (64 atoms, 4 steps) to 2.6 min (63 atoms, 9 steps) on 16 vCPUs (AMD EPYC), summing to 5.8 min.", "Together these used 4.2 vCPU-hours.", "Its runs, timed or not, include those on the perfect crystal, but not any shared ones behind its elements' energies and its competing phases."]}}